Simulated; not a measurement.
{"material": "Au(001) on Si₃N₄(0001) (α-silicon nitride structure)", "family": "metal films on covalent crystals", "design": {"metal": "Au(001)", "substrate": "alpha-Si3N4(0001)"}, "interface": "Au(001) on Si₃N₄(0001) (α-silicon nitride structure)", "metal_structure": "fcc", "model": "A clean film on a clean face, at 0 K. It is strained to a common cell with at least six of its atoms to a layer, and never to a smaller one or a multiple of that, even where the two lattices match, so it usually meets the face at many different sites. The work of adhesion is the work to part them, or twice the metal's surface energy if that is less. The contact angle follows from it by the Young–Dupré equation.", "method": "r²SCAN+rVV10 with PAW at 450 eV, in the DFT code. The learned potential PET-MAD searched for the face's reconstruction and the film's placing, and DFT relaxed the lowest that it found, with the ceramic's lower half held and the film's outer layers rigid. There is no dipole correction. Each material's crystal and surface energy, and an insulator's band edges, were calculated once beforehand, and aren't among this design's timed runs.", "check_against_measurements": {"summary": "This method failed its check. The work of adhesion was compared with published wetting, mostly read at second hand. Nearly all is of liquid drops, whose works were divided by 0.78, the median ratio of the liquids' measured tensions to the calculated surface energies. On 27 pairs, changes were 0.65 J/m² off, where 0.45 was allowed and predicting none gives 0.61, and the values were 0.7 J/m² too high on average, perhaps because the measured faces were oxidised. Changes of metal on one crystal were 0.44 off, against 0.70, and changes of crystal 0.92, against 0.36. The angle was not scored, and the height and the barrier are unchecked. Only six of the listed crystals were compared, and no film of Sb, Bi or a compound.", "properties": {}}, "warnings": ["To fit the cell, the film is strained by over 7% in one direction, far more than a thick film would hold. The work to part is that strained film's, while the metal's surface energy, which sets the contact angle and caps the work of adhesion, is the unstrained one."], "work_of_adhesion_J_per_m2": 1.13, "work_to_part_J_per_m2": 1.13, "work_to_part_before_sides_relax_J_per_m2": 2.42, "work_to_part_by_PET_MAD_J_per_m2": 0.66, "given_back_as_sides_relax_J_per_m2": {"film": 0.13, "ceramic": 1.15}, "contact_angle_degrees": 101, "metal_surface_energy_J_per_m2": 1.39, "ceramic_surface_energy_mean_of_both_faces_J_per_m2": 2.71, "first_layer_above_highest_ceramic_atom_angstrom": 1.79, "first_layer_to_nearest_ceramic_atom": {"Au–N": {"least_angstrom": 2.1, "mean_angstrom": 2.61, "film_atoms": 12, "film_atoms_near_the_least": 7, "near_means_within_angstrom": 0.35}, "Au–Si": {"least_angstrom": 2.36, "mean_angstrom": 2.88, "film_atoms": 12, "film_atoms_near_the_least": 5, "near_means_within_angstrom": 0.35}}, "in_the_top_angstrom_of_a_cell_of_the_bare_face": "4 N and 3 Si", "area_angstrom2": 103.8, "film_principal_strains": [0.0902, -0.0559], "angle_as_laid_between_film_shortest_in_plane_bond_and_face_shortest_repeat_degrees": 10.9, "k_mesh": [3, 2, 1], "electron_barrier_with_HSE06_edges_eV": 4.25, "ceramic_HSE06_gap_on_its_mesh_eV": 6.14, "barrier_range_over_the_middle_atoms_eV": 0.61, "barrier_definition": "The bulk's HSE06 conduction edge, lined up on the electrostatic potential at the slab's middle atoms, less the slab's r²SCAN+rVV10 Fermi level. The range is the span of those atoms' line-ups. That span is between single sites of a thin, relaxed slab, and isn't the mean's error. In 173 test designs the innermost atoms alone moved the mean by at most about 0.25 eV.", "bulk_HSE06_and_r2SCAN_edges_seconds_on_16_CPUs": 224, "crystals": ["Si₃N₄ is indexed in P31c, with a = 7.742 Å, c = 5.614 Å, as DFT relaxed it. It started from the Materials Project's entry mp-2245, which PET-MAD relaxed first."], "structure_relaxed_by_PET_MAD": {"cell_angstrom": [[-3.871, 6.705, 0.0], [-11.613, -6.705, 0.0], [0.0, 0.0, 29.442]], "elements": ["N", "N", "N", "N", "N", "N", "Si", "Si", "Si", "Si", "Si", "Si", "N", "N", "N", "N", "Si", "Si", "Si", "Si", "Si", "Si", "N", "N", "N", "N", "N", "N", "N", "N", "N", "N", "N", "N", "Si", "Si", "Si", "Si", "Si", "Si", "N", "N", "N", "N", "Si", "Si", "Si", "Si", "Si", "Si", "N", "N", "N", "N", "N", "N", "N", "N", "N", "N", "N", "N", "Si", "Si", "Si", "Si", "Si", "Si", "N", "N", "N", "N", "Si", "Si", "Si", "Si", "Si", "Si", "N", "N", "N", "N", "N", "N", "N", "N", "N", "N", "N", "N", "Si", "Si", "Si", "Si", "Si", "Si", "N", "N", "N", "N", "Si", "Si", "Si", "Si", "Si", "Si", "N", "N", "N", "N", "N", "N", "Au", "Au", "Au", "Au", "Au", "Au", "Au", "Au", "Au", "Au", "Au", "Au", "Au", "Au", "Au", "Au", "Au", "Au", "Au", "Au", "Au", "Au", "Au", "Au", "Au", "Au", "Au", "Au", "Au", "Au", "Au", "Au", "Au", "Au", "Au", "Au", "Au", "Au", "Au", "Au", "Au", "Au", "Au", "Au", "Au", "Au", "Au", "Au"], "positions_angstrom": [[-5.569, 2.568, 6.002], [-9.44, -4.137, 6.002], [-2.764, 0.285, 5.84], [-10.506, 0.285, 5.84], [-2.72, 3.748, 5.825], [-6.591, -2.956, 5.825], [-1.308, 0.948, 6.092], [-9.05, 0.948, 6.092], [-4.232, 3.606, 6.315], [-8.103, -3.099, 6.315], [-6.131, 0.968, 6.135], [-10.002, -5.737, 6.135], [-11.434, -6.125, 5.5], [-7.563, 0.58, 5.5], [-3.931, -2.194, 6.773], [-11.673, -2.194, 6.773], [-5.474, -2.934, 7.065], [-13.216, -2.934, 7.065], [-3.62, -0.48, 7.026], [-11.362, -0.48, 7.026], [-6.5, 3.534, 7.199], [-10.371, -3.171, 7.199], [-5.12, 4.563, 7.389], [-8.992, -2.142, 7.389], [-8.894, 2.123, 7.353], [-12.765, -4.582, 7.353], [-5.298, 0.027, 7.271], [-13.04, 0.027, 7.271], [-6.613, 2.628, 8.675], [-10.484, -4.077, 8.675], [-6.037, -2.318, 8.635], [-13.779, -2.318, 8.635], [-2.866, -0.332, 8.647], [-10.608, -0.332, 8.647], [-8.056, 1.694, 8.775], [-11.927, -5.011, 8.775], [-6.098, -0.595, 8.722], [-13.84, -0.595, 8.722], [-5.188, 5.599, 8.76], [-9.059, -1.106, 8.76], [-15.472, -0.001, 8.706], [-7.729, -0.001, 8.706], [-3.873, 2.236, 9.574], [-7.744, -4.469, 9.574], [-3.649, 0.549, 9.915], [-11.391, 0.549, 9.915], [-2.522, 3.27, 9.915], [-6.393, -3.435, 9.915], [-5.442, 2.886, 9.915], [-9.313, -3.819, 9.915], [-1.242, 2.114, 10.137], [-8.985, 2.114, 10.137], [-5.29, 0.019, 10.137], [-13.032, 0.019, 10.137], [-5.081, 4.572, 10.137], [-8.952, -2.133, 10.137], [-6.025, 2.307, 11.484], [-9.945, -4.39, 11.436], [-2.853, 0.302, 11.471], [-10.561, 0.3, 11.384], [-2.712, 4.091, 11.427], [-6.566, -2.608, 11.454], [-1.324, 1.116, 11.564], [-9.051, 1.118, 11.547], [-4.189, 4.98, 11.585], [-8.05, -1.708, 11.57], [-6.088, 0.567, 11.583], [-13.87, 0.587, 11.556], [-0.012, -0.016, 11.585], [-7.73, -0.002, 11.569], [-7.696, 4.459, 12.486], [-11.61, -2.214, 12.339], [-5.422, -2.869, 12.749], [-13.169, -2.858, 12.692], [-3.587, -0.564, 12.808], [-11.385, -0.534, 12.636], [-6.377, 3.395, 12.818], [-10.288, -3.264, 12.716], [-5.04, 4.514, 13.02], [-8.975, -2.154, 12.946], [-8.997, 2.138, 12.911], [-12.836, -4.553, 12.911], [-5.262, -0.053, 12.966], [-12.986, 0.062, 12.916], [-6.752, 2.515, 14.329], [-10.591, -4.026, 14.265], [-5.998, -2.29, 14.317], [-13.784, -2.187, 14.171], [-2.628, -0.378, 14.322], [-10.483, -0.174, 14.042], [-8.251, 1.592, 14.374], [-12.015, -4.964, 14.394], [-6.127, -0.565, 14.41], [-13.693, -0.452, 14.424], [-4.938, 5.507, 14.472], [-9.096, -1.143, 14.362], [-3.757, 6.793, 14.486], [-7.776, -0.054, 14.406], [-3.938, 2.187, 14.833], [-11.802, 2.449, 15.127], [-3.0, 0.867, 15.475], [-11.205, 0.85, 15.211], [-2.946, 3.501, 15.304], [-6.512, -3.366, 15.577], [-5.516, 1.974, 15.394], [-9.51, -3.707, 15.58], [-1.642, 2.099, 15.581], [-9.481, 1.798, 15.624], [-5.375, 0.286, 15.671], [-12.633, -0.008, 15.684], [-4.305, 4.587, 15.867], [-9.242, -2.047, 15.768], [-12.793, -0.939, 17.627], [-14.403, 2.252, 17.616], [-15.729, -0.528, 17.648], [-17.088, -3.286, 17.338], [-17.225, 3.019, 17.623], [-18.531, 0.0, 17.697], [-19.693, -2.68, 17.852], [-20.408, -5.501, 17.726], [-21.501, 0.471, 17.75], [-22.39, -2.23, 17.63], [-11.698, 1.754, 18.093], [-13.731, 5.278, 17.723], [-10.583, 0.048, 19.888], [-12.63, 3.587, 19.885], [-13.62, 0.623, 19.866], [-14.467, -2.156, 19.68], [-15.515, 4.048, 19.732], [-16.4, 1.219, 19.718], [-17.372, -1.588, 19.795], [-18.257, -4.341, 19.705], [-19.26, 1.884, 19.735], [-20.25, -0.895, 19.906], [-21.291, -3.796, 19.897], [-23.185, -0.406, 19.772], [-12.454, -0.931, 21.892], [-14.389, 2.422, 21.892], [-15.357, -0.372, 21.892], [-16.325, -3.166, 21.892], [-17.292, 2.98, 21.892], [-18.26, 0.187, 21.892], [-19.228, -2.607, 21.892], [-20.196, -5.401, 21.892], [-21.164, 0.746, 21.892], [-22.131, -2.048, 21.892], [-11.486, 1.863, 21.892], [-13.421, 5.216, 21.892], [-10.518, 0.187, 23.942], [-12.454, 3.539, 23.942], [-13.421, 0.746, 23.942], [-14.389, -2.048, 23.942], [-15.357, 4.098, 23.942], [-16.325, 1.304, 23.942], [-17.292, -1.489, 23.942], [-18.26, -4.283, 23.942], [-19.228, 1.863, 23.942], [-20.196, -0.931, 23.942], [-21.164, -3.724, 23.942], [-23.099, -0.372, 23.942]]}, "structure_relaxed_by_DFT": {"cell_angstrom": [[-3.871, 6.705, 0.0], [-11.613, -6.705, 0.0], [0.0, 0.0, 29.442]], "elements": ["N", "N", "N", "N", "N", "N", "Si", "Si", "Si", "Si", "Si", "Si", "N", "N", "N", "N", "Si", "Si", "Si", "Si", "Si", "Si", "N", "N", "N", "N", "N", "N", "N", "N", "N", "N", "N", "N", "Si", "Si", "Si", "Si", "Si", "Si", "N", "N", "N", "N", "Si", "Si", "Si", "Si", "Si", "Si", "N", "N", "N", "N", "N", "N", "N", "N", "N", "N", "N", "N", "Si", "Si", "Si", "Si", "Si", "Si", "N", "N", "N", "N", "Si", "Si", "Si", "Si", "Si", "Si", "N", "N", "N", "N", "N", "N", "N", "N", "N", "N", "N", "N", "Si", "Si", "Si", "Si", "Si", "Si", "N", "N", "N", "N", "Si", "Si", "Si", "Si", "Si", "Si", "N", "N", "N", "N", "N", "N", "Au", "Au", "Au", "Au", "Au", "Au", "Au", "Au", "Au", "Au", "Au", "Au", "Au", "Au", "Au", "Au", "Au", "Au", "Au", "Au", "Au", "Au", "Au", "Au", "Au", "Au", "Au", "Au", "Au", "Au", "Au", "Au", "Au", "Au", "Au", "Au", "Au", "Au", "Au", "Au", "Au", "Au", "Au", "Au", "Au", "Au", "Au", "Au"], "positions_angstrom": [[-5.569, 2.568, 6.002], [-9.44, -4.137, 6.002], [-2.764, 0.285, 5.84], [-10.506, 0.285, 5.84], [-2.72, 3.748, 5.825], [-6.591, -2.956, 5.825], [-1.308, 0.948, 6.092], [-9.05, 0.948, 6.092], [-4.232, 3.606, 6.315], [-8.103, -3.099, 6.315], [-6.131, 0.968, 6.135], [-10.002, -5.737, 6.135], [-11.434, -6.125, 5.5], [-7.563, 0.58, 5.5], [-3.931, -2.194, 6.773], [-11.673, -2.194, 6.773], [-5.474, -2.934, 7.065], [-13.216, -2.934, 7.065], [-3.62, -0.48, 7.026], [-11.362, -0.48, 7.026], [-6.5, 3.534, 7.199], [-10.371, -3.171, 7.199], [-5.12, 4.563, 7.389], [-8.992, -2.142, 7.389], [-8.894, 2.123, 7.353], [-12.765, -4.582, 7.353], [-5.298, 0.027, 7.271], [-13.04, 0.027, 7.271], [-6.613, 2.628, 8.675], [-10.484, -4.077, 8.675], [-6.037, -2.318, 8.635], [-13.779, -2.318, 8.635], [-2.866, -0.332, 8.647], [-10.608, -0.332, 8.647], [-8.056, 1.694, 8.775], [-11.927, -5.011, 8.775], [-6.098, -0.595, 8.722], [-13.84, -0.595, 8.722], [-5.188, 5.599, 8.76], [-9.059, -1.106, 8.76], [-15.472, -0.001, 8.706], [-7.729, -0.001, 8.706], [-3.873, 2.236, 9.574], [-7.744, -4.469, 9.574], [-3.649, 0.549, 9.915], [-11.391, 0.549, 9.915], [-2.522, 3.27, 9.915], [-6.393, -3.435, 9.915], [-5.442, 2.886, 9.915], [-9.313, -3.819, 9.915], [-1.242, 2.114, 10.137], [-8.985, 2.114, 10.137], [-5.29, 0.019, 10.137], [-13.032, 0.019, 10.137], [-5.081, 4.572, 10.137], [-8.952, -2.133, 10.137], [-6.028, 2.306, 11.482], [-9.95, -4.389, 11.434], [-2.848, 0.303, 11.468], [-10.558, 0.297, 11.383], [-2.709, 4.098, 11.422], [-6.564, -2.604, 11.451], [-1.322, 1.121, 11.561], [-9.051, 1.118, 11.54], [-4.189, 4.983, 11.578], [-8.051, -1.708, 11.563], [-6.087, 0.566, 11.577], [-13.866, 0.588, 11.552], [-0.01, -0.013, 11.589], [-7.729, -0.002, 11.573], [-7.694, 4.462, 12.481], [-11.607, -2.21, 12.343], [-5.418, -2.868, 12.736], [-13.165, -2.856, 12.678], [-3.581, -0.561, 12.796], [-11.381, -0.531, 12.635], [-6.375, 3.4, 12.804], [-10.285, -3.263, 12.712], [-5.039, 4.515, 13.015], [-8.965, -2.16, 12.945], [-8.993, 2.141, 12.903], [-12.839, -4.549, 12.911], [-5.254, -0.048, 12.96], [-12.979, 0.074, 12.916], [-6.748, 2.521, 14.315], [-10.585, -4.027, 14.255], [-5.989, -2.286, 14.305], [-13.798, -2.18, 14.147], [-2.626, -0.377, 14.307], [-10.465, -0.161, 14.033], [-8.247, 1.595, 14.358], [-12.016, -4.954, 14.391], [-6.116, -0.56, 14.396], [-13.695, -0.45, 14.413], [-4.939, 5.508, 14.464], [-9.084, -1.139, 14.35], [-3.761, 6.798, 14.491], [-7.762, -0.05, 14.409], [-3.934, 2.175, 14.764], [-11.803, 2.448, 15.136], [-3.029, 0.852, 15.464], [-11.189, 0.851, 15.202], [-2.95, 3.487, 15.249], [-6.507, -3.358, 15.564], [-5.499, 1.982, 15.353], [-9.521, -3.711, 15.583], [-1.663, 2.13, 15.558], [-9.469, 1.81, 15.598], [-5.358, 0.301, 15.657], [-12.603, -0.04, 15.655], [-4.303, 4.568, 15.854], [-9.25, -2.045, 15.755], [-12.716, -0.946, 17.565], [-14.411, 2.172, 17.57], [-15.628, -0.547, 17.6], [-17.031, -3.325, 17.328], [-17.209, 3.009, 17.572], [-18.438, -0.002, 17.669], [-19.636, -2.626, 17.763], [-20.346, -5.409, 17.69], [-21.476, 0.471, 17.708], [-22.364, -2.224, 17.606], [-11.654, 1.746, 17.992], [-13.662, 5.378, 17.654], [-10.594, 0.064, 19.79], [-12.648, 3.575, 19.744], [-13.616, 0.601, 19.755], [-14.455, -2.159, 19.604], [-15.492, 4.04, 19.616], [-16.402, 1.225, 19.64], [-17.347, -1.596, 19.694], [-18.293, -4.339, 19.64], [-19.277, 1.904, 19.598], [-20.228, -0.89, 19.804], [-21.3, -3.78, 19.785], [-23.184, -0.422, 19.688], [-12.49, -0.95, 21.734], [-14.426, 2.403, 21.734], [-15.394, -0.391, 21.734], [-16.361, -3.185, 21.734], [-17.329, 2.962, 21.734], [-18.297, 0.168, 21.734], [-19.264, -2.626, 21.734], [-20.232, -5.42, 21.734], [-21.2, 0.727, 21.734], [-22.168, -2.067, 21.734], [-11.522, 1.844, 21.734], [-13.458, 5.196, 21.734], [-10.555, 0.168, 23.784], [-12.49, 3.52, 23.784], [-13.458, 0.727, 23.784], [-14.426, -2.067, 23.784], [-15.393, 4.079, 23.784], [-16.361, 1.285, 23.784], [-17.329, -1.508, 23.784], [-18.297, -4.302, 23.784], [-19.264, 1.844, 23.784], [-20.232, -0.95, 23.784], [-21.2, -3.743, 23.784], [-23.136, -0.391, 23.784]]}, "notes_on_the_results": {"warnings": ["The ceramic's top, from which the height is taken, is at its highest N, and 0.28 Å above the bare face's. Of the atoms in its outer 1 Å, 4 of 10 N have risen by 0.18 to 1.12 Å, 6 of 6 Si have risen by 0.20 to 0.58 Å and 2 of 10 N have sunk by 0.11 to 0.20 Å. The rest have kept their heights within 0.1 Å.", "Relaxed from where they part, the two sides would give 1.40 J/m². The work to part is less, since a side lies lower when it's relaxed as it was first made."]}, "run_times": ["search of a film's placings with PET-MAD (160 atoms): 158 s on 16 vCPUs (AMD EPYC).", "r²SCAN+rVV10 relaxation of a slab, 5 runs (48 to 160 atoms): 56 to 778 s each on 16 vCPUs (AMD EPYC, Intel Xeon).", "r²SCAN+rVV10 levels of a slab (160 atoms): 83 s on 16 vCPUs (Intel Xeon)."]}